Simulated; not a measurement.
{"formula": "Sc5VN6", "space_group": "C2/m", "property": "relaxed structure and formation energy", "method": {"name": "r²SCAN", "program": "dft", "known_error": "On magnetic metals in our tests, it missed measured formation enthalpies by 0.08 eV per atom and volumes by 2% on average. Its competing phases and elements may have used any of our builds. Put on one zero, their energies agreed within 0.13 meV per atom in nine of ten, but about one magnetic run in fifty ended in another state."}, "notes": ["A learned potential took the relaxation's first steps, and DFT finished it. No distortion of lower symmetry was looked for, except any that an order of spins or orbitals brings, so the crystal may be unstable against one.", "The hull is built from a list of measured and predicted phases of these elements, in the same method. Most of those were relaxed by a learned potential and then loosely by DFT, which in a few left the potential's cell as it was.", "In our tests the cohesive energies of 22 transition metals missed by 0.4 eV per atom on average, and a compound carries its elements' errors in proportion.", "The states at the Fermi level are averaged over about 0.1 eV.", "A label such as Sc1 counts that element's sites, in the structure's order.", "The formation energy is relative to hcp Sc (ferromagnetic in r²SCAN, unlike the real metal; the moments lower that metal by about 40 meV per Sc atom), bcc V and N₂ molecules.", "Our list of phases has no other structure of this formula, so none was compared.", "r²SCAN can give a metal moments that are too large, or that the real one lacks, and can choose the wrong order."], "values": {"formation_energy_eV_per_atom": -2.006, "energy_above_hull_meV_per_atom": 36, "cohesive_energy_eV_per_atom": 6.47, "band_gap_eV": 0.0, "states_at_fermi_level_per_eV_per_atom": 0.19, "unenhanced_sommerfeld_coefficient_mJ_per_K2_per_mol_of_atoms": 0.45, "density_g_per_cm3": 4.56, "volume_Å3_per_atom": 10.91, "magnetic_order": "antiferromagnetic", "kind_of_order_is_decided_in_this_method": true, "net_moment_μB_per_formula_unit": 0.0, "dimensions_of_bonding": 3, "is_polar": false, "nearest_neighbours_Å": {"V–N": 2.15, "Sc–N": 2.19}, "neighbours": {"Sc1": "6 N (4 at 2.21 and 2 at 2.24 Å), 2 V at 3.13 Å and 10 Sc (4 at 3.13 and 6 at 3.14 Å) [ScN₆ octahedron, angles 87 to 93°]", "Sc2": "6 N (2 at 2.19, 2 at 2.23 and 2 at 2.29 Å), 10 Sc at 3.09 to 3.16 Å and 2 V at 3.13 Å [ScN₆ octahedron]", "Sc3": "6 N (2 at 2.21, 2 at 2.22 and 2 at 2.23 Å), 9 Sc at 3.11 to 3.15 Å and 3 V (1 at 3.13 and 2 at 3.14 Å) [ScN₆ octahedron]", "V": "6 N (4 at 2.15 and 2 at 2.22 Å) and 12 Sc (8 at 3.13 and 4 at 3.14 Å) [VN₆ octahedron]", "N1": "5 Sc (2 at 2.19, 2 at 2.21 and 1 at 2.24 Å) and 1 V at 2.22 Å", "N2": "1 V at 2.15 Å and 5 Sc at 2.21 to 2.29 Å"}, "lowest_mixture_of_other_formulas": [{"formula": "ScN", "space_group": "Fm-3m", "share_of_atoms": 0.833, "formation_energy_eV_per_atom": -2.18, "structure_is_from": "the Materials Project"}, {"formula": "VN", "space_group": "P-6m2", "share_of_atoms": 0.167, "formation_energy_eV_per_atom": -1.355, "structure_is_from": "the Materials Project"}], "energy_above_that_mixture_meV_per_atom": 36}, "structure": {"cell": {"a": 5.45, "b": 9.379, "c": 5.448, "beta": 109.95}, "sites": [["Sc", "2a", 0, 0, 0], ["Sc", "4g", 0, 0.3351, 0], ["Sc", "4h", 0, 0.1659, 0.5], ["V", "2d", 0, 0.5, 0.5], ["N", "4i", 0.2526, 0, 0.7501], ["N", "8j", 0.2425, 0.338, 0.743]], "relaxed_in": "r²SCAN", "before_relaxation": {"source": "a calculated one from the Alexandria database", "space_group": "C2/m", "cell": {"a": 5.445, "b": 9.417, "c": 5.446, "beta": 109.56}, "sites": [["Sc", "2a", 0, 0, 0], ["Sc", "4g", 0, 0.334, 0], ["Sc", "4h", 0, 0.1666, 0.5], ["V", "2d", 0, 0.5, 0.5], ["N", "4i", 0.2577, 0, 0.7449], ["N", "8j", 0.2421, 0.3388, 0.7426]]}}, "notes_on_the_results": {"notes": ["Through their 6 N, Sc1 and Sc2 each share edges with 10 Sc and 2 V, and corners with 4 Sc (Sc–N–Sc 177 to 179°) and 2 V. Through its 6 N, Sc3 shares edges with 9 Sc and 3 V, and corners with 6 Sc (Sc–N–Sc 177 to 179°). Through its 6 N, V shares edges with 12 Sc, and corners with 6 Sc."]}, "run_times": {"relaxation_and_ground_state": ["The learned potential PET-OMat, first guess at the structure, which DFT may not use (12 atoms): 9 s on 4 vCPUs (AMD EPYC).", "r²SCAN single point, 2 runs (12 atoms): 15 s (84 k-points, spin-polarised) and 15 s (360 k-points, light settings) on 4 vCPUs (AMD EPYC).", "r²SCAN single point, 14 runs (spin-polarised): from 12 s (12 atoms, 392 k-points, light settings) to 68 s (24 atoms, 400 k-points) on 16 vCPUs (AMD EPYC), summing to 6.2 min.", "r²SCAN relaxation, 4 runs (spin-polarised): from 24 s (12 atoms, 288 k-points, 7 steps) to 90 s (24 atoms, 400 k-points, 5 steps) on 16 vCPUs (AMD EPYC), summing to 3.7 min.", "r²SCAN single point with band energies (24 atoms, 400 k-points, bands at 260 k-points, spin-polarised): 52 s on 16 vCPUs (AMD EPYC).", "Together these used 2.9 vCPU-hours."]}}